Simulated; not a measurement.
{"formula": "Ag3Sc(PO4)2", "space_group": "C2/m", "property": "elastic stiffness", "method": {"name": "r²SCAN, from the stresses under small strains with the atoms relaxed, at 0 K", "program": "dft", "known_error": "In our tests of r²SCAN on semiconductors and insulators without moments, the bulk modulus was typically 6% from the measured one (167 crystals), and the shear modulus 4%, mostly too high (57)."}, "notes": ["The remaining notes are on the crystal's structure and ground state.", "r²SCAN puts Cu's and Ag's filled d levels too high, so such a compound's gap is typically 0.8 to 1.5 eV too narrow, and can close."], "caution": "Some of these results are doubtful; see the notes after them.", "structure": {"cell": {"a": 8.801, "b": 5.48, "c": 7.385, "beta": 96.54}, "sites": [["Ag", "2a", 0, 0, 0], ["Ag", "4i", 0.3621, 0, 0.8425], ["Sc", "2c", 0, 0, 0.5], ["P", "4i", 0.3312, 0, 0.2879], ["O", "4i", 0.2209, 0, 0.4317], ["O", "4i", 0.2422, 0, 0.095], ["O", "8j", 0.0632, 0.2728, 0.6958]], "relaxed_in": "r²SCAN", "starting_structure": "a calculated one, made by putting other elements into a structure from the Materials Project or the Crystallography Open Database and relaxing it with the learned potential PET-OMat"}, "values": {"bulk_modulus_GPa": null, "shear_modulus_GPa": null, "young_modulus_GPa": null, "poisson_ratio": null, "elastically_stable": null, "elastic_constants_GPa": null, "density_g_per_cm3": 5.24}, "ground_state": {"method": "r²SCAN", "program": "dft", "energy_above_hull_meV_per_atom": 17, "magnetic_order": "none"}, "notes_on_the_results": {"notes": ["A strain of about 1% moves atoms by up to 0.33 Å, and that cell ends about 3 meV per atom below the relaxed crystal. So the crystal is unstable, or only a small barrier keeps it from a lower structure, and there are no reliable elastic constants. Atoms of the site O3, counting that element's sites in the structure's order, move furthest, one of them roughly along [1−11], under the strain ε₂ = −1%, ε₄ = +1.5% (x along a and y in the plane of a and b).", "A linear fit to the stresses all the same gives, in GPa, C₁₁ = 153, C₁₂ = 64.6, C₁₃ = 71.2, C₂₂ = 133, C₂₃ = 71.4, C₃₃ = 89.3, C₄₄ = −66.7, C₅₅ = 35.3, C₆₆ = −31.4, C₁₅ = 4.6, C₂₅ = 3.0, C₃₅ = 2.2, C₄₆ = 93.7 (atoms relaxed under strains of about 1%, x along a and y in the plane of a and b). By those the crystal would be mechanically unstable. These numbers may be far off, and don't count as results.", "That fit includes the lower structure's stress, so its numbers aren't this crystal's."]}, "run_times": {"this_property": ["r²SCAN relaxation in a fixed cell for the elastic constants, 8 runs (14 atoms, 120 k-points): from 13 s (5 steps) to 34 s (9 steps) on 16 vCPUs (AMD EPYC), summing to 3.0 min."]}}